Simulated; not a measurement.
{"formula": "KH2PO4", "space_group": "P-1", "property": "electric field gradients and quadrupole couplings", "method": {"name": "r²SCAN", "program": "dft", "known_error": "In our tests on 74 crystals, 83 quadrupole couplings of various elements lay typically 10% from the measured ones, and within 25% four times in five, though small ones can be far off."}, "notes": ["The gradients are for atoms at rest. Vzz is the tensor's principal value of largest size. A coupling is the size of eQVzz/h, for the isotope's tabulated quadrupole moment Q (Stone, IAEA, INDC(NDS)-0833, 2021). A site's number counts its element's sites in the structure's order.", "Our tests had no ²H. Where water or a CH₃, NH₃ or NH₄ group turns, a measured coupling is an average, and can be far smaller.", "The remaining notes are on the crystal's structure and ground state.", "The gap in r²SCAN is typically 20 to 30% too narrow, by our tests."], "structure": {"cell": {"a": 7.127, "b": 7.342, "c": 7.441, "alpha": 88.03, "beta": 86.87, "gamma": 87.86}, "sites": [["K", "2i", 0.0704, 0.3204, 0.6922], ["K", "2i", 0.3576, 0.252, 0.2044], ["H", "1a", 0, 0, 0], ["H", "1h", 0.5, 0.5, 0.5], ["H", "2i", 0.2715, 0.6287, 0.0058], ["H", "2i", 0.2812, 0.9161, 0.5165], ["H", "2i", 0.3535, 0.066, 0.7987], ["P", "2i", 0.1153, 0.7762, 0.7939], ["P", "2i", 0.4263, 0.7464, 0.3036], ["O", "2i", 0.0072, 0.6909, 0.6539], ["O", "2i", 0.0108, 0.1545, 0.0449], ["O", "2i", 0.239, 0.9311, 0.7147], ["O", "2i", 0.2529, 0.6201, 0.8735], ["O", "2i", 0.3052, 0.6192, 0.2126], ["O", "2i", 0.3111, 0.9159, 0.3796], ["O", "2i", 0.4324, 0.1684, 0.8433], ["O", "2i", 0.4635, 0.3455, 0.5441]], "relaxed_in": "r²SCAN", "starting_structure": "a calculated one from the Materials Project"}, "values": {"sites": {"K1": {"Vzz_1e21_V_per_m2": -0.9, "asymmetry": 0.65, "Vzz_axis": "at 25° to its shortest bond (to O)", "isotope": "39K", "quadrupole_coupling_size_MHz": 1.32, "highest_NQR_line_MHz": 0.704}, "K2": {"Vzz_1e21_V_per_m2": 0.66, "asymmetry": 0.47, "Vzz_axis": "at 54° to its shortest bond (to O)", "isotope": "39K", "quadrupole_coupling_size_MHz": 0.964, "highest_NQR_line_MHz": 0.5}, "H1": {"Vzz_1e21_V_per_m2": 0.47, "asymmetry": 0.61, "isotope": "2H", "quadrupole_coupling_size_MHz": 0.033, "highest_NQR_line_MHz": 0.029}, "H2": {"Vzz_1e21_V_per_m2": 0.46, "asymmetry": 0.67, "isotope": "2H", "quadrupole_coupling_size_MHz": 0.032, "highest_NQR_line_MHz": 0.029}, "H3": {"Vzz_1e21_V_per_m2": 2.55, "asymmetry": 0.1, "isotope": "2H", "quadrupole_coupling_size_MHz": 0.176, "highest_NQR_line_MHz": 0.137}, "H4": {"Vzz_1e21_V_per_m2": 1.94, "asymmetry": 0.13, "isotope": "2H", "quadrupole_coupling_size_MHz": 0.134, "highest_NQR_line_MHz": 0.105}, "H5": {"Vzz_1e21_V_per_m2": 1.88, "asymmetry": 0.12, "isotope": "2H", "quadrupole_coupling_size_MHz": 0.13, "highest_NQR_line_MHz": 0.101}, "P1": {"Vzz_1e21_V_per_m2": -4.0, "asymmetry": 0.74}, "P2": {"Vzz_1e21_V_per_m2": -3.36, "asymmetry": 0.55}, "O1": {"Vzz_1e21_V_per_m2": 7.69, "asymmetry": 0.1, "isotope": "17O", "quadrupole_coupling_size_MHz": 4.76, "highest_NQR_line_MHz": 1.43}, "O2": {"Vzz_1e21_V_per_m2": 9.36, "asymmetry": 0.48, "isotope": "17O", "quadrupole_coupling_size_MHz": 5.79, "highest_NQR_line_MHz": 1.67}, "O3": {"Vzz_1e21_V_per_m2": 8.54, "asymmetry": 0.47, "isotope": "17O", "quadrupole_coupling_size_MHz": 5.28, "highest_NQR_line_MHz": 1.52}, "O4": {"Vzz_1e21_V_per_m2": 11.3, "asymmetry": 0.77, "isotope": "17O", "quadrupole_coupling_size_MHz": 6.98, "highest_NQR_line_MHz": 1.92}, "O5": {"Vzz_1e21_V_per_m2": 8.15, "asymmetry": 0.2, "isotope": "17O", "quadrupole_coupling_size_MHz": 5.04, "highest_NQR_line_MHz": 1.5}, "O6": {"Vzz_1e21_V_per_m2": 11.1, "asymmetry": 0.68, "isotope": "17O", "quadrupole_coupling_size_MHz": 6.87, "highest_NQR_line_MHz": 1.92}, "O7": {"Vzz_1e21_V_per_m2": 10.9, "asymmetry": 0.75, "isotope": "17O", "quadrupole_coupling_size_MHz": 6.73, "highest_NQR_line_MHz": 1.85}, "O8": {"Vzz_1e21_V_per_m2": 9.37, "asymmetry": 0.54, "isotope": "17O", "quadrupole_coupling_size_MHz": 5.8, "highest_NQR_line_MHz": 1.66}}}, "ground_state": {"method": "r²SCAN", "program": "dft", "energy_above_hull_meV_per_atom": 7, "magnetic_order": "none"}, "notes_on_the_results": {"notes": ["The remaining notes are on the crystal's structure and ground state.", "The crystal lies 7 meV per atom above another structure of this formula, a measured one (COD 1008175) in space group Fdd2."]}, "run_times": {"this_property": ["r²SCAN single point with electric field gradients (32 atoms, 108 k-points): 12 s on 16 vCPUs (AMD EPYC)."]}}